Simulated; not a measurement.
{"formula": "C22H32S4", "space_group": "P-1", "property": "band gap under pressure", "method": {"name": "r²SCAN+rVV10, from cells of slightly less and more volume with the shape and atoms relaxed, at 0 K", "program": "dft", "known_error": "In our tests of r²SCAN on nine mostly stiff crystals without moments, the gap's dE/d ln V was on average 1.0 eV from the measured one and its dE/dP 7 meV per GPa, though a soft crystal's error per GPa can be many times that."}, "caution": "Some of these results are doubtful; see the notes after them.", "structure": {"cell": {"a": 5.965, "b": 6.225, "c": 14.452, "alpha": 93.24, "beta": 91.42, "gamma": 108.83}, "sites": [["C", "2i", 0.0223, 0.3506, 0.3697], ["C", "2i", 0.0602, 0.3418, 0.6951], ["C", "2i", 0.0938, 0.5775, 0.3677], ["C", "2i", 0.1926, 0.7655, 0.6915], ["C", "2i", 0.1994, 0.6129, 0.8925], ["C", "2i", 0.2719, 0.5634, 0.7211], ["C", "2i", 0.2734, 0.1297, 0.0764], ["C", "2i", 0.3771, 0.5891, 0.8213], ["C", "2i", 0.4039, 0.4925, 0.4726], ["C", "2i", 0.3995, 0.1974, 0.1717], ["C", "2i", 0.4472, 0.3779, 0.838], ["H", "2i", 0.0362, 0.7332, 0.2445], ["H", "2i", 0.0297, 0.4756, 0.8818], ["H", "2i", 0.1215, 0.2109, 0.6609], ["H", "2i", 0.1484, 0.8603, 0.7507], ["H", "2i", 0.1144, 0.9813, 0.0797], ["H", "2i", 0.1647, 0.7743, 0.8893], ["H", "2i", 0.2168, 0.265, 0.0492], ["H", "2i", 0.3314, 0.8883, 0.6556], ["H", "2i", 0.2661, 0.6068, 0.963], ["H", "2i", 0.2912, 0.2251, 0.8367], ["H", "2i", 0.2758, 0.2262, 0.2221], ["H", "2i", 0.3854, 0.084, 0.0255], ["H", "2i", 0.4141, 0.5567, 0.676], ["H", "2i", 0.4363, 0.6489, 0.2157], ["H", "2i", 0.4489, 0.0535, 0.1948], ["H", "2i", 0.4609, 0.6061, 0.0944], ["S", "2i", 0.1901, 0.2295, 0.4363], ["S", "2i", 0.3502, 0.7343, 0.4323]], "relaxed_in": "r²SCAN+rVV10", "starting_structure": "a measured one from the Crystallography Open Database"}, "values": {"gap_slope_with_pressure_meV_per_GPa": null, "gap_slope_with_log_volume_eV": null, "least_direct_gap_slope_with_log_volume_eV": null, "hydrostatic_bulk_modulus_GPa": null}, "ground_state": {"method": "r²SCAN+rVV10", "program": "dft", "energy_above_hull_meV_per_atom": 104, "band_gap_eV": 1.76, "magnetic_order": "none"}, "notes_on_the_results": {"notes": ["Under pressure the cell's shape doesn't follow smoothly, so the numbers that follow may be far off, and don't count as results. With 2% less and more volume (steps of 0.02 in ln V), and the shape and atoms relaxed, the pressure changes by +0.25 and −0.21 GPa, which is a bulk modulus of 11.4 GPa. Each 1% of volume changes a by 0.43%, b by 0.40% and c by 0.17%, and the angles too. The r²SCAN+rVV10 gap changes by −22 meV when squeezed and by +23 meV when stretched, so dE/d ln V is 1.11 eV and dE/dP is −97.5 meV per GPa. The least direct gap changes by −5 meV when squeezed and by +6 meV when stretched, so its dE/d ln V is 0.28 eV and its dE/dP is −24.3 meV per GPa.", "The remaining notes are on the crystal's structure and ground state.", "Its volume ends 7% smaller than in the measured structure from which it began. The calculation leaves out thermal and zero-point expansion.", "In our tests on crystals of molecules, so narrow a gap in r²SCAN+rVV10 was typically 25 to 40% narrower than HSE06's, which may itself be too narrow."]}, "run_times": {"this_property": ["r²SCAN+rVV10 relaxation in a fixed cell, 11 runs (58 atoms, 96 k-points): from 35 s (1 step) to 95 s (7 steps) on 16 vCPUs (Intel Xeon), summing to 12 min.", "r²SCAN+rVV10 single point with band energies, 3 runs (58 atoms, 24 k-points): from 17 s (bands at 54 k-points) to 19 s (bands at 60 k-points) on 16 vCPUs (Intel Xeon), summing to 54 s.", "Together these used 3.5 vCPU-hours."]}}